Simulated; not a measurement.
{"formula": "SbS", "space_group": "P-3m1", "property": "Bader charges", "method": {"name": "r²SCAN+rVV10, with Bader's analysis of the density", "program": "our DFT code", "known_error": "In our tests on over 100 crystals, our DFT code's and VASP's mean charges of an element differed by 0.01 e in the median, and by about 0.3 e at most, in perchlorates, where our DFT code's match a calculation with all the electrons."}, "notes": ["Sites are numbered by element in the order of the structure's list, and are given only where an element's atoms differ by 0.05 e or more.", "A Bader charge is not an oxidation state: in a salt it's usually smaller, and in an alloy it also counts how the atoms share the space.", "Our own script averages the atoms' charges, and gives any maximum of the density on a bond between two like atoms of a non-metal or metalloid to those atoms.", "Electrons between the atoms, as in an electride, count as an atom's unless the density has a maximum there.", "The values leave out spin–orbit coupling."], "caution": "The crystal's structure or ground state is in some doubt; see the notes after the results.", "structure": {"cell": {"a": 3.955, "c": 22.839}, "sites": [["Sb", "2c", 0, 0, 0.1216], ["Sb", "2d", "1/3", "2/3", 0.2769], ["Sb", "2d", "1/3", "2/3", 0.5365], ["S", "2c", 0, 0, 0.3389], ["S", "2d", "1/3", "2/3", 0.0609], ["S", "2d", "1/3", "2/3", 0.8001]], "relaxed_in": "r²SCAN+rVV10", "starting_structure": "a calculated one from the Alexandria database"}, "values": {"mean_charges_e": {"Sb": 0.84, "S": -0.84}, "charges_of_unlike_sites_e": {"Sb1": 1.23, "Sb2": 1.22, "Sb3": 0.07, "S1": -0.81, "S2": -0.77, "S3": -0.93}, "mean_basin_volumes_Å3": {"Sb": 24.6, "S": 27.0}}, "ground_state": {"method": "r²SCAN+rVV10", "program": "our DFT code", "energy_above_hull_meV_per_atom": 79, "magnetic_order": "none"}, "notes_on_the_results": {"notes": ["The remaining notes are on the crystal's structure and ground state.", "Another structure of this formula, one built by analogy with a form of AsS, in space group C2/c, made of separate Sb₄S₄ molecules, lies 52 meV per atom below the crystal.", "The ground state's bands, in r²SCAN+rVV10, touch or overlap only slightly, and that functional can close a real gap."]}, "run_times": {"this_property": ["Our DFT code, r²SCAN+rVV10 single point with Bader charges (12 atoms, 441 k-points): 15 s on 16 vCPUs (AMD EPYC)."]}}